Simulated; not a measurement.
{"material": "amorphous SiO₂/largely crystalline HfO₂ with an oxide layer of 50% Ta and 50% W, at 3.6×10¹⁴ cations/cm²", "family": "thinner and thicker dipole layers between amorphous silica and largely crystalline hafnia", "design": {"dopant": "W", "codopant": "Ta", "share": 50, "cations": 4}, "added_cations_1e14_per_cm2": {"Ta": 1.81, "W": 1.81}, "method": "Learned potentials made this structure. NEP89 quenched the two films, and PET-MAD relaxed them, and then, with every mass set to 25 u, melted the middle of the stack at 5000 K, held it at 3200 K for 4.5 ps, cooled it to 1400 K in 9 ps and then to 100 K, and relaxed it. r²SCAN at 500 eV (PAW, Γ point, dipole correction) then relaxed it for up to 12 steps, towards 0.12 eV/Å. Atoms tagged 0 stayed where the potentials put them, and those tagged 2 moved as one body. The undoped stacks' and crystalline oxides' values were calculated beforehand in the DFT code, with the same PAW files. A threshold shift is the vacuum step of a blank, which is the same stack with a layer of HfO₂, less this stack's. The blank's layer has as many cations as this one. What HSE06 adds to the blank is taken from a blank with eight. No cell was tested for whether bonds still join the silica to the hafnia.", "check_against_measurements": "At this dose the method failed its check. With La, Al and Y, mean shifts from the blank were 0.165 V off, where predicting no shift gives 0.166, though the three came out in the measured order. From the stack with no layer, which wasn't the check's zero, they were 0.05 V off. The measured values were interpolated or scaled from other doses, and the other elements and quantities are unchecked at this one. Measured with Ta alone, in other stacks: about +0.1 V from a cap of unknown dose (Sato et al., VLSI Symposium 2008). No measured shift was compared for W.", "limits": "There is no silicon channel, gate metal or fixed charge, and the layer was put at the interface by hand. The potentials have no explicit long-range electrostatics. PET-MAD's energies favour large dipoles more than r²SCAN's do, so it probably exaggerates differences between layers. The slab's free faces can set its gap. The melt's height is fixed by an assumed volume for each oxide, which the added thickness mostly repeats.", "note": "This is one small glass. Its step scatters from glass to glass by 0.6 to 1.2 V, depending on the layer, so only the mean of many is a prediction. A state's shares are as the DFT code divides it among the atoms, and another division would give other shares.", "zero_of_the_shifts": "The blank only adds HfO₂ to HfO₂, which should shift nothing, yet its vacuum step lies 0.21 ± 0.05 V from that of the stack with no layer, for an unknown cause. So the zero of these shifts is unsure by about that much, and those from the blank were mostly more negative than the measured ones. This layer's mean shift is negative from the blank and positive from the stack with no layer, so the calculation doesn't show which way it moves a threshold.", "threshold_shift_of_all_cells_V": {"mean": -0.165, "standard_error": 0.078, "cells": 126, "mean_from_the_stack_with_no_layer": 0.047}, "r2SCAN": {"vacuum_step_hafnia_less_silica_eV": -1.103, "slab_gap_eV": 2.732, "highest_filled_state_shares": {"Si": 0.0, "O": 0.95, "Hf": 0.05, "Ta": 0.0, "W": 0.0}, "lowest_empty_state_shares": {"Si": 0.02, "O": 0.37, "Hf": 0.05, "Ta": 0.0, "W": 0.56}, "threshold_shift_V": -0.157, "largest_force_left_eV_per_angstrom": 0.091, "dopants": {"Ta": {"effective_coordination_number": 4.61, "oxygen_bond_angstrom": 1.929, "share_of_its_oxygens_on_Si": 0.1, "share_of_its_oxygens_on_Hf": 0.9}, "W": {"effective_coordination_number": 4.89, "oxygen_bond_angstrom": 1.855, "share_of_its_oxygens_on_Si": 0.4, "share_of_its_oxygens_on_Hf": 0.4}}, "Si_O_Si_bridges": 45, "oxygens_on_one_Si": 6, "O_O_bonds": 0}, "structure_from_the_learned_potentials": {"cell_angstrom": [10.5, 10.5, 29.0], "elements": "Si O Si O O O O O O Si O O O O Si Si O Si O Si O O O O Si O Si Si O O Si O O Si Si Si O O O Si O Si O O O Si Si Si Si O O O O O O O O O O O Si Si O O Si O O Si O O O O O O O Hf Hf O O Hf O O O Hf O O Hf O Hf O O Hf O Hf O O Hf Hf O O Hf O O Hf O O O O Hf Hf Hf O O O O O Hf O Hf O O O O O O O O Hf Hf O O O Hf Hf Hf O O O O O O Hf Hf O O O O O O O O O Ta W O O O Ta W", "tags": "000101000011010100011110011110011111011001010010000110010001110111100011112121111121212121212111112212112121222211122122222112111221221212221222111111111111111", "positions_angstrom": [[9.522, 5.212, 6.7], [1.116, 10.161, 7.91], [8.882, 2.516, 6.693], [2.18, 9.54, 11.974], [2.77, 6.05, 5.867], [8.304, 3.027, 12.697], [8.828, 3.955, 5.916], [6.67, 3.954, 9.266], [2.35, 8.626, 5.985], [1.227, 9.735, 6.32], [0.335, 7.753, 12.644], [9.25, 5.534, 12.724], [7.623, 1.512, 6.426], [4.594, 8.292, 10.362], [9.323, 7.994, 6.639], [3.4, 4.407, 9.439], [2.025, 3.406, 5.605], [4.542, 7.228, 9.15], [2.175, 1.933, 7.656], [2.98, 0.297, 11.314], [8.538, 1.19, 10.811], [0.776, 1.819, 9.837], [8.28, 9.898, 15.364], [5.944, 7.46, 8.332], [6.15, 8.318, 6.952], [8.343, 8.151, 13.152], [9.353, 7.134, 12.357], [10.118, 8.019, 9.729], [2.838, 0.264, 9.7], [8.635, 5.38, 8.067], [1.447, 2.0, 6.198], [6.897, 9.634, 10.533], [6.244, 2.233, 11.242], [5.485, 9.303, 11.25], [9.346, 4.084, 12.006], [1.404, 2.77, 11.03], [1.71, 0.561, 5.477], [4.288, 3.096, 9.744], [5.862, 8.703, 12.698], [3.375, 7.465, 6.436], [9.518, 6.581, 5.857], [7.594, 1.74, 12.01], [7.717, 8.217, 6.532], [4.254, 5.754, 9.781], [3.365, 7.484, 8.061], [2.111, 4.739, 6.581], [1.654, 8.021, 11.731], [8.258, 4.146, 9.042], [6.875, 0.624, 7.592], [3.033, 4.495, 7.876], [9.944, 7.774, 8.146], [3.843, 2.128, 15.029], [0.306, 3.37, 12.055], [5.924, 9.937, 7.044], [8.842, 2.826, 8.291], [9.673, 9.514, 10.172], [4.935, 7.755, 5.98], [0.576, 4.932, 7.079], [10.242, 9.147, 5.951], [1.172, 7.822, 10.181], [8.289, 10.307, 10.022], [5.819, 2.659, 9.728], [5.98, 1.523, 8.584], [9.173, 7.121, 10.719], [3.123, 6.222, 13.539], [8.978, 4.286, 10.456], [1.537, 8.66, 19.056], [1.67, 0.915, 8.808], [10.326, 1.927, 6.321], [8.086, 10.448, 8.437], [2.108, 4.1, 10.382], [2.8, 6.917, 12.11], [10.426, 0.106, 17.824], [5.68, 10.273, 14.864], [1.392, 4.653, 23.518], [7.14, 3.198, 17.165], [8.397, 6.098, 21.988], [7.751, 5.123, 17.092], [1.325, 4.758, 16.452], [9.841, 7.633, 19.252], [6.392, 3.536, 14.937], [5.016, 0.891, 19.86], [6.64, 2.262, 21.512], [7.939, 6.912, 16.292], [1.385, 2.209, 23.455], [4.564, 0.1, 11.575], [3.141, 3.505, 23.094], [1.543, 6.194, 19.894], [6.642, 3.512, 23.098], [3.797, 9.222, 16.684], [4.895, 9.903, 23.515], [1.727, 9.661, 17.406], [10.139, 7.505, 21.497], [6.635, 5.7, 19.085], [6.163, 7.001, 17.564], [4.44, 4.941, 16.197], [10.014, 1.715, 19.254], [3.245, 7.401, 19.436], [6.645, 10.232, 21.701], [8.398, 9.91, 23.512], [4.628, 0.631, 16.354], [3.145, 4.976, 21.703], [0.092, 6.452, 17.822], [4.559, 7.384, 16.331], [10.141, 10.231, 21.691], [1.424, 1.156, 19.844], [3.14, 2.255, 21.507], [6.552, 7.823, 15.16], [4.895, 0.846, 21.992], [10.145, 8.759, 23.081], [1.393, 0.843, 21.98], [10.134, 2.259, 21.501], [2.919, 0.882, 17.564], [8.947, 8.218, 17.377], [8.296, 0.928, 19.849], [8.393, 2.217, 23.464], [4.895, 6.094, 21.991], [1.185, 8.34, 16.046], [3.146, 8.757, 23.085], [6.655, 7.51, 21.506], [3.148, 7.503, 21.502], [3.147, 10.228, 21.694], [4.889, 4.655, 23.523], [9.531, 6.411, 15.194], [10.32, 3.561, 18.809], [1.394, 7.462, 23.45], [8.539, 1.819, 17.357], [8.454, 10.25, 17.303], [1.29, 4.763, 18.413], [8.404, 7.466, 23.463], [6.644, 4.982, 21.709], [4.017, 7.16, 14.466], [8.393, 0.85, 21.986], [1.394, 6.089, 21.984], [3.248, 1.887, 19.346], [4.888, 2.212, 23.468], [2.912, 3.669, 18.799], [4.9, 7.463, 23.461], [8.394, 4.66, 23.519], [10.144, 4.976, 21.698], [4.813, 6.094, 19.872], [6.65, 8.76, 23.091], [10.14, 3.506, 23.09], [1.396, 9.903, 23.505], [7.396, 0.472, 13.019], [2.421, 1.748, 11.828], [4.895, 8.745, 19.492], [5.397, 2.268, 17.088], [8.022, 8.993, 19.412], [3.946, 4.733, 13.495], [6.592, 3.788, 18.938], [6.385, 10.32, 17.664], [0.751, 6.466, 15.841], [4.64, 3.754, 14.934], [1.701, 6.014, 14.252], [3.115, 6.765, 17.565], [8.475, 6.261, 19.79], [6.333, 9.87, 19.539], [7.045, 9.364, 14.019]]}, "structure_after_r2SCAN": {"cell_angstrom": [10.5, 10.5, 29.0], "elements": "Si O Si O O O O O O Si O O O O Si Si O Si O Si O O O O Si O Si Si O O Si O O Si Si Si O O O Si O Si O O O Si Si Si Si O O O O O O O O O O O Si Si O O Si O O Si O O O O O O O Hf Hf O O Hf O O O Hf O O Hf O Hf O O Hf O Hf O O Hf Hf O O Hf O O Hf O O O O Hf Hf Hf O O O O O Hf O Hf O O O O O O O O Hf Hf O O O Hf Hf Hf O O O O O O Hf Hf O O O O O O O O O Ta W O O O Ta W", "tags": "000101000011010100011110011110011111011001010010000110010001110111100011112121111121212121212111112212112121222211122122222112111221221212221222111111111111111", "positions_angstrom": [[9.522, 5.212, 6.7], [1.116, 10.161, 7.91], [8.882, 2.516, 6.693], [2.198, 9.495, 11.978], [2.77, 6.05, 5.867], [8.304, 3.0, 12.692], [8.828, 3.955, 5.916], [6.67, 3.954, 9.266], [2.35, 8.626, 5.985], [1.227, 9.735, 6.32], [0.334, 7.722, 12.67], [9.252, 5.512, 12.744], [7.623, 1.512, 6.426], [4.596, 8.278, 10.374], [9.323, 7.994, 6.639], [3.398, 4.403, 9.441], [2.025, 3.406, 5.605], [4.542, 7.228, 9.15], [2.175, 1.933, 7.656], [2.973, 0.268, 11.314], [8.539, 1.17, 10.81], [0.774, 1.818, 9.83], [8.397, 9.951, 15.241], [5.944, 7.46, 8.332], [6.15, 8.318, 6.952], [8.329, 8.124, 13.131], [9.354, 7.107, 12.365], [10.132, 7.992, 9.738], [2.828, 0.249, 9.701], [8.635, 5.38, 8.067], [1.447, 2.0, 6.198], [6.903, 9.613, 10.534], [6.245, 2.223, 11.231], [5.488, 9.298, 11.252], [9.34, 4.064, 12.011], [1.402, 2.754, 11.032], [1.71, 0.561, 5.477], [4.29, 3.095, 9.734], [5.844, 8.702, 12.713], [3.375, 7.465, 6.436], [9.518, 6.581, 5.857], [7.588, 1.719, 12.003], [7.717, 8.217, 6.532], [4.245, 5.756, 9.782], [3.365, 7.484, 8.061], [2.111, 4.739, 6.581], [1.664, 7.969, 11.771], [8.258, 4.146, 9.042], [6.875, 0.624, 7.592], [3.033, 4.495, 7.876], [9.944, 7.774, 8.146], [3.824, 2.032, 15.012], [0.304, 3.354, 12.056], [5.924, 9.937, 7.044], [8.842, 2.826, 8.291], [9.681, 9.491, 10.173], [4.935, 7.755, 5.98], [0.576, 4.932, 7.079], [10.242, 9.147, 5.951], [1.183, 7.769, 10.214], [8.298, 10.287, 10.021], [5.82, 2.66, 9.725], [5.98, 1.523, 8.584], [9.185, 7.096, 10.723], [3.142, 6.203, 13.663], [8.976, 4.276, 10.459], [1.64, 8.715, 19.195], [1.67, 0.915, 8.808], [10.326, 1.927, 6.321], [8.086, 10.448, 8.437], [2.112, 4.086, 10.39], [2.793, 6.87, 12.218], [10.387, 0.092, 17.895], [5.733, 10.246, 14.934], [1.32, 4.569, 23.634], [7.155, 3.223, 17.212], [8.326, 6.014, 22.104], [7.799, 5.11, 17.195], [1.195, 4.762, 16.595], [9.641, 7.63, 19.437], [6.39, 3.65, 14.967], [4.943, 0.829, 19.962], [6.569, 2.179, 21.628], [7.936, 6.911, 16.406], [1.314, 2.126, 23.571], [4.562, 0.094, 11.566], [3.069, 3.422, 23.21], [1.516, 6.139, 20.005], [6.57, 3.428, 23.214], [3.783, 9.221, 16.703], [4.824, 9.82, 23.63], [1.724, 9.697, 17.551], [10.067, 7.421, 21.613], [6.543, 5.657, 19.185], [6.105, 6.913, 17.612], [4.337, 4.844, 16.327], [9.926, 1.657, 19.361], [3.193, 7.366, 19.551], [6.574, 10.148, 21.817], [8.326, 9.826, 23.628], [4.589, 0.626, 16.35], [3.074, 4.892, 21.818], [-0.016, 6.506, 17.962], [4.504, 7.373, 16.435], [10.07, 10.148, 21.806], [1.348, 1.083, 19.939], [3.068, 2.171, 21.622], [6.635, 7.854, 15.209], [4.824, 0.763, 22.108], [10.074, 8.675, 23.196], [1.321, 0.76, 22.095], [10.062, 2.175, 21.616], [2.949, 0.885, 17.664], [8.783, 8.294, 17.526], [8.227, 0.84, 19.963], [8.322, 2.133, 23.58], [4.824, 6.011, 22.107], [1.142, 8.372, 16.221], [3.075, 8.674, 23.2], [6.584, 7.427, 21.622], [3.077, 7.42, 21.618], [3.076, 10.144, 21.81], [4.818, 4.572, 23.638], [9.519, 6.499, 15.274], [10.2, 3.522, 18.964], [1.323, 7.378, 23.566], [8.529, 1.833, 17.455], [8.483, 10.304, 17.146], [1.155, 4.73, 18.547], [8.333, 7.383, 23.578], [6.573, 4.899, 21.824], [4.137, 7.097, 14.533], [8.321, 0.767, 22.102], [1.323, 6.006, 22.1], [3.158, 1.845, 19.482], [4.816, 2.129, 23.584], [2.764, 3.613, 18.924], [4.829, 7.379, 23.576], [8.323, 4.577, 23.635], [10.072, 4.893, 21.814], [4.746, 6.024, 19.98], [6.579, 8.676, 23.206], [10.069, 3.423, 23.206], [1.324, 9.82, 23.621], [7.356, 0.459, 13.007], [2.4, 1.713, 11.83], [4.902, 8.695, 19.548], [5.44, 2.276, 16.952], [7.951, 8.835, 19.733], [3.888, 4.682, 13.629], [6.484, 3.753, 18.954], [6.484, 10.274, 17.753], [0.712, 6.507, 16.01], [4.622, 3.696, 15.05], [1.751, 6.11, 14.457], [3.06, 6.766, 17.644], [8.394, 6.165, 19.905], [6.339, 9.847, 19.628], [7.048, 9.333, 14.019]]}, "run_times": ["melt and quench of 2 cells with the learned potential PET-MAD, 64 runs (159 atoms): 2,509 to 5,052 s each on 4 vCPUs (AMD EPYC, Intel Xeon).", "r²SCAN relaxation, 128 runs (159 atoms): 104 to 680 s each on 16 vCPUs (AMD EPYC, Intel Xeon).", "HSE06 single point, 4 runs (159 atoms): 399 to 726 s each on 16 vCPUs (AMD EPYC)."]}